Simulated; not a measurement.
{"step": "Si–O + H₂ → Si–H + H–O", "site": "one of the stack's own Si–O bonds", "place": "0.5 Å into the amorphous SiO₂ from interface 1, the upper (001) face of Si₀.₇₅Ge₀.₂₅ under SiO₂", "stack": "HfO₂/SiO₂ on Si₀.₇₅Ge₀.₂₅(001)", "series": ["the reactions of one bond (at Si96–O107, one of the stack's own Si–O bonds) in a stack of HfO₂/SiO₂ on Si₀.₇₅Ge₀.₂₅(001), by the reagent", "the step X–Y + H₂ → X–H + H–Y (X and Y are the bond's own atoms), at the bonds of one interface in a stack of HfO₂/SiO₂ on Si₀.₇₅Ge₀.₂₅(001), at interface 1, the upper (001) face of Si₀.₇₅Ge₀.₂₅ under SiO₂"], "model": "The clean cell has 289 atoms and is 10.9 × 10.9 Å in the plane. It repeats 16 Å of Si₀.₇₅Ge₀.₂₅, 6 Å of amorphous SiO₂, 10 Å of amorphous HfO₂ and 6 Å of amorphous SiO₂, with no vacuum. The cell is a periodic stack of 16 Å of Si₀.₇₅Ge₀.₂₅(001), at Si's r²SCAN lattice in the plane, and 10 Å of amorphous HfO₂, of about 9.5 g/cm³, with 6 Å of amorphous SiO₂ between them on each side. The alloy is ordered, and its outermost plane on each face is all Si. The channel's two faces have 24 Si–O and 4 Si–H bonds, and 2 Si–Si between their own atoms. The film has just enough oxygen to close every shell. The learned potentials NEP89 and PET-MAD melted the film and cooled it over about 160 ps, with restraints that kept the faces' chosen bonds, the layers and a small dipole, and kept it from crystallising. It was chosen from several such quenches for a clean gap and a weak field in the channel, in r²SCAN, as HfO₂/SiO₂ on Si(001), whose elements were then changed. r²SCAN made and undid 12 defects in it, to let it settle, and relaxed its atoms and its period. A real interface has many local structures, and this is only one model.", "method": "Plane-wave PAW DFT in our DFT code, with waves that fade out about a cutoff of 510 eV and end at 561, the one k-point (¼, ¼, ¼) and 0.01 eV of Gaussian smearing. A model of springs sketched routes for this step, with its possible partners and the sides from which they meet. A learned potential followed those, and proposed 2 routes. The meta-GGA r²SCAN took a single point at each one's top, and relaxed the ends of each, with all atoms free in a fixed lattice. It ran a climbing-image nudged elastic band of five inner images on 1 of them. That path dipped under an end, so it was run again from the dip. The screened hybrid HSE06 then relaxed that route's ends and band again. The values in the double range-separated hybrid HISS are single points on HSE06's structures. The values in r²SCAN+rVV10 and the GGA RPBE are single points on r²SCAN's structures. The periodic images of each stage's fitted dipole are removed by this study's own model of layered dielectrics. Every functional's start, top and end were solved with a search for lower electronic states. This is one step at one site of one model, and another mechanism can be lower. The energies have no vibrations, tunnelling or temperature.", "known_errors": "Against 10 measured activation energies of H₂'s reaction with dangling bonds and of the H's loss, with zero-point terms, HSE06 was 0.35 eV off on average (16% of their size). That missed our marks, but beat predicting no change between like cases. The others' mean misses were: HISS 0.36 eV (17%), r²SCAN 0.39 eV (18%). At the Si and Ge of a channel, its barriers counted from H₂ in the gas were on average 0.33 eV too low (21%), and its energies to free an H atom 0.48 eV too high (18%). Some of the measured barriers count from H₂ dissolved in the oxide, which could move that first error by 0.1 eV (6%) either way. Those are all in Si, SiGe, SiC or SiO₂, and no other material's, passivant's or step's energy was checked. In 162 cases drawn at random, a wider search from another seed found a top over 0.1 eV lower in r²SCAN for 11, by up to 1.05 eV (65% of its barrier). In 124 cases, VASP's r²SCAN barrier on the same structures differed by 0.01 eV on average (0.9%).", "notes": ["In HSE06 and r²SCAN an atom over 5 Å away moves by over 0.4 Å between the ends, so the energies may include a change in the stack itself.", "In r²SCAN another route's start, with the reactants placed otherwise, lies 0.35 eV under this one's, so the barrier from there is that much higher."], "conventions": "The reaction energy is the end's less the start's. Each is this route's own local minimum, with the reactants or the products side by side, and their lowest form can lie well under it. Atoms keep their numbers in the clean stack, but for added ones and the site's own H, which follow those, and z runs across the layers. Each near atom is given in one periodic image, so a bond may cross the cell's edge. An IAO charge is an atom's charge in our DFT code's intrinsic atomic orbitals.", "bonds_in_HSE06": {"broken": ["Si96–O107", "O173–Hf208", "Hf239–O273", "Hf239–O286", "H290–H291"], "formed": ["Si96–H290", "O107–H291", "O121–Hf239", "O190–Hf230", "Hf245–O249"]}, "barrier_eV": {"HSE06": 1.89, "HISS": 2.0, "r²SCAN": 1.94, "r²SCAN+rVV10": 1.94, "RPBE": 1.99}, "reverse_barrier_eV": {"HSE06": 1.04, "HISS": 1.22, "r²SCAN": 0.9, "r²SCAN+rVV10": 0.85, "RPBE": 0.85}, "reaction_energy_eV": {"HSE06": 0.85, "HISS": 0.78, "r²SCAN": 1.04, "r²SCAN+rVV10": 1.09, "RPBE": 1.14}, "eV over the neutral site alone and H₂ in the gas": {"start": {"HSE06": 0.15, "HISS": 0.12, "r²SCAN": 0.09, "r²SCAN+rVV10": 0.0, "RPBE": 0.34}, "top": {"HSE06": 2.04, "HISS": 2.12, "r²SCAN": 2.03, "r²SCAN+rVV10": 1.93, "RPBE": 2.32}, "end": {"HSE06": 1.0, "HISS": 0.9, "r²SCAN": 1.13, "r²SCAN+rVV10": 1.08, "RPBE": 1.48}}, "agreement_of_the_functionals": {"spread_of_the_barrier": "0.11 eV, or 6% of HSE06's barrier", "all_give_the_reaction_energy_one_sign": true}, "paths": {"HSE06": {"distance_along_it_angstrom": [0.0, 1.72, 3.57, 4.93, 6.45, 8.19, 9.96], "uncorrected_energy_eV": [0.0, 0.14, 0.54, 1.9, 1.19, 0.99, 0.85], "lengths_angstrom": {"Si96–O107": [1.65, 1.65, 1.66, 1.88, 2.7, 2.88, 3.2], "Si96–H290": [3.41, 3.03, 2.41, 1.7, 1.49, 1.48, 1.47], "O107–H291": [2.31, 2.39, 2.24, 1.16, 0.96, 0.96, 0.96], "O121–Hf239": [3.13, 3.11, 3.11, 3.09, 2.98, 2.61, 2.55], "O173–Hf208": [2.46, 2.46, 2.45, 2.46, 2.48, 2.79, 3.23], "O190–Hf230": [3.08, 3.08, 3.08, 3.08, 3.07, 3.03, 2.57], "Hf239–O273": [2.46, 2.47, 2.45, 2.46, 2.52, 2.9, 3.1], "Hf239–O286": [2.82, 2.83, 2.84, 2.84, 2.91, 3.14, 3.32], "Hf245–O249": [2.93, 2.93, 2.92, 2.89, 2.67, 2.54, 2.36], "H290–H291": [0.74, 0.74, 0.75, 1.08, 1.63, 2.09, 2.56]}}, "r²SCAN": {"distance_along_it_angstrom": [0.0, 1.73, 3.57, 4.96, 6.85, 9.5, 9.88], "uncorrected_energy_eV": [0.0, 0.16, 0.59, 1.94, 1.28, 1.05, 1.04], "lengths_angstrom": {"Si96–O107": [1.65, 1.65, 1.66, 1.9, 2.74, 3.16, 3.2], "Si96–H290": [3.42, 2.99, 2.42, 1.69, 1.48, 1.47, 1.47], "O107–H291": [2.32, 2.39, 2.23, 1.16, 0.96, 0.96, 0.97], "O121–Hf239": [3.15, 3.12, 3.13, 3.1, 2.91, 2.49, 2.51], "O173–Hf208": [2.45, 2.46, 2.45, 2.46, 2.49, 3.1, 3.16], "O190–Hf230": [3.1, 3.1, 3.1, 3.1, 3.09, 2.67, 2.59], "Hf239–O273": [2.43, 2.43, 2.43, 2.43, 2.53, 3.05, 3.06], "Hf239–O286": [2.77, 2.79, 2.8, 2.8, 2.9, 3.29, 3.31], "Hf245–O249": [2.92, 2.92, 2.92, 2.88, 2.62, 2.39, 2.37], "H290–H291": [0.74, 0.74, 0.75, 1.1, 1.71, 2.52, 2.53]}}}, "hydrogen's_vibrations_in_r²SCAN": {"moving_atoms_with_all_others_held": ["H290", "H291"], "harmonic_modes_per_cm": {"start": [130, 177, 228, 345, 491, 4426], "top": ["1077i", 504, 1092, 1211, 1639, 1851], "end": [469, 639, 774, 878, 2235, 3619], "H₂ in the gas": [4437]}, "zero_point_energy_to_add_eV": {"barrier": {"H": 0.031, "D": 0.022}, "top_over_H₂_in_the_gas": {"H": 0.12, "D": 0.08}, "reverse_barrier": {"H": -0.144, "D": -0.102}, "reaction_energy": {"H": 0.175, "D": 0.124}}}, "rates": {"about": "Estimates as (kT/h) exp(−barrier/kT), with any zero-point term above, and with no entropy or tunnelling. They are for atoms that already lie as at that end, so the supply of a reactant isn't in them. A barrier under 0.15 eV has none, nor has a path with no top between its ends, or an end that is held or that lies over a dip. The isotope ratio is from the harmonic partition functions of the modes above. An error of 0.1 eV is a factor of 18 at 125 °C, and of 6 at 400 °C.", "forward at 125 °C": {"log10_per_second": {"HSE06": -11.4, "HISS": -12.8, "r²SCAN": -12.0, "r²SCAN+rVV10": -12.0, "RPBE": -12.7}, "spread_in_decades": 1.4, "rate_over_that_with_D_for_every_moving_H": 1.9}, "forward at 400 °C": {"log10_per_second": {"HSE06": -1.2, "HISS": -2.1, "r²SCAN": -1.6, "r²SCAN+rVV10": -1.6, "RPBE": -2.0}, "spread_in_decades": 0.9, "rate_over_that_with_D_for_every_moving_H": 2.0}, "reverse at 125 °C": {"log10_per_second": {"HSE06": 1.6, "HISS": -0.7, "r²SCAN": 3.3, "r²SCAN+rVV10": 4.0, "RPBE": 4.0}, "spread_in_decades": 4.7, "rate_over_that_with_D_for_every_moving_H": 4.1}, "reverse at 400 °C": {"log10_per_second": {"HSE06": 6.4, "HISS": 5.1, "r²SCAN": 7.5, "r²SCAN+rVV10": 7.9, "RPBE": 7.9}, "spread_in_decades": 2.8, "rate_over_that_with_D_for_every_moving_H": 2.6}}, "electrons_in_HSE06": {"gap of Si₀.₇₅Ge₀.₂₅, eV": 0.91, "start": {"iao_charges": {"H290": 0.0, "H291": 0.0, "Si96": 1.1, "O107": -0.9}}, "top": {"iao_charges": {"H290": -0.22, "H291": 0.33, "Si96": 0.92, "O107": -0.83}}, "end": {"iao_charges": {"H290": -0.1, "H291": 0.4, "Si96": 0.71, "O107": -0.86}}}, "ends_in_HSE06": {"start": [{"atom": "H290", "bonds_angstrom": {"H291": 0.742}}, {"atom": "H291", "bonds_angstrom": {"H290": 0.742}}, {"atom": "Si96", "bonds_angstrom": {"O99": 1.626, "O107": 1.647, "Si88": 2.357, "Ge87": 2.449}, "bond_angles_degrees": [99.9, 103.7, 104.9, 107.2, 113.3, 125.7]}, {"atom": "O107", "bonds_angstrom": {"Si175": 1.627, "Si96": 1.647}, "bond_angles_degrees": [151.6]}], "end": [{"atom": "H290", "bonds_angstrom": {"Si96": 1.471}}, {"atom": "H291", "bonds_angstrom": {"O107": 0.963}}, {"atom": "Si96", "bonds_angstrom": {"H290": 1.471, "O99": 1.647, "Si88": 2.329, "Ge87": 2.346}, "bond_angles_degrees": [106.3, 106.4, 108.0, 110.4, 112.4, 113.4]}, {"atom": "O107", "bonds_angstrom": {"H291": 0.963, "Si175": 1.617}, "bond_angles_degrees": [118.7]}]}, "near_atoms_in_HSE06_angstrom": {"start": {"H291": [-1.25, 1.18, 0.92], "H290": [-1.45, 1.84, 0.63], "O107": [-0.45, -0.96, 0.54], "Si96": [-1.12, -1.17, -0.95], "O100": [1.83, 1.27, 0.14], "Si175": [0.44, -1.48, 1.8], "O205": [1.86, -0.72, 1.81], "Si275": [2.8, 0.4, 1.11], "Si89": [2.06, 2.09, -1.27], "O99": [-2.31, -2.24, -0.69], "Si88": [0.37, -2.14, -2.5], "Ge87": [-2.34, 0.53, -2.22], "O242": [-0.35, -1.22, 3.22], "O129": [0.7, -3.07, 1.62], "H102": [2.29, -3.16, -0.23], "O105": [-1.21, 4.14, 0.12], "H104": [-4.1, 1.86, 0.23], "O262": [-0.26, 2.2, 4.03], "O201": [-2.72, 1.14, 3.58], "O289": [-1.94, 3.49, 2.6], "Si93": [-4.32, 1.43, -1.18], "Si95": [-3.54, -3.22, -1.12], "Si138": [-1.85, 2.5, 3.86], "Si269": [-0.18, -0.98, 4.82], "Si251": [-1.51, 4.67, 1.61], "O169": [-3.45, -3.37, 2.9], "O252": [-1.52, -0.4, 5.63], "Hf140": [-3.38, -0.15, 4.9], "O249": [-0.06, -2.39, 5.67], "O121": [1.65, 2.2, 5.94], "O190": [-1.56, -4.42, 4.68], "O286": [-3.97, 1.3, 6.19], "Hf230": [-1.8, -2.32, 6.93], "O173": [-5.22, -0.73, 5.49], "Hf239": [4.65, 2.96, 6.38], "Hf245": [1.04, -2.93, 8.33], "Hf208": [-4.94, 0.23, 7.73], "O273": [5.22, 2.26, 8.67]}, "top, those over 0.1 Å from the start": {"H291": [0.0, 0.0, 0.0], "H290": [-0.09, 0.36, -1.02], "O107": [-0.43, -0.86, 0.65], "Si96": [-1.12, -0.99, -1.1], "O100": [1.86, 1.32, 0.23], "Si175": [0.48, -1.48, 1.89], "O99": [-2.25, -2.12, -0.67], "Ge87": [-2.48, 0.54, -2.36], "Si95": [-3.47, -3.13, -1.09]}, "end, those over 0.1 Å from the start": {"H291": [-1.28, -0.25, 2.18], "H290": [-0.57, -0.12, -0.28], "O107": [-0.92, -1.06, 1.82], "Si96": [-1.26, -0.85, -1.36], "O100": [1.77, 1.39, 0.02], "Si175": [0.59, -1.49, 2.24], "O205": [1.79, -0.67, 1.57], "Si275": [2.73, 0.47, 0.96], "Si89": [2.01, 2.21, -1.38], "O99": [-2.32, -1.97, -0.78], "Si88": [0.29, -2.01, -2.66], "Ge87": [-2.53, 0.7, -2.58], "O242": [0.68, -1.25, 3.83], "O129": [0.76, -3.03, 1.81], "H102": [2.13, -3.01, -0.26], "H104": [-4.03, 1.92, 0.08], "O262": [-0.06, 2.07, 4.15], "O201": [-2.45, 0.96, 3.53], "O289": [-1.66, 3.31, 2.55], "Si93": [-4.38, 1.56, -1.32], "Si95": [-3.47, -3.07, -1.13], "Si138": [-1.66, 2.35, 3.85], "Si269": [0.1, -1.04, 5.29], "Si251": [-1.43, 4.6, 1.61], "O169": [-3.36, -3.4, 2.97], "O252": [-1.52, -0.89, 5.45], "Hf140": [-3.39, -0.31, 4.78], "O249": [0.26, -2.46, 6.12], "O121": [2.11, 2.2, 5.82], "O190": [-1.58, -4.15, 4.98], "O286": [-3.73, 0.98, 6.2], "Hf230": [-1.83, -2.49, 6.93], "O173": [-5.32, -0.74, 4.86], "Hf239": [4.52, 3.0, 6.14], "Hf208": [-4.84, 0.23, 7.9], "O273": [5.38, 2.03, 8.95]}}, "run_times": ["r²SCAN relaxation in our DFT code (289 atoms): 197 s on 16 vCPUs (AMD EPYC).", "r²SCAN single point with a search for lower states in our DFT code, 4 runs (289 to 291 atoms): 214 to 265 s each on 32 vCPUs (AMD EPYC).", "sketches of the reaction's routes from a model of springs: 2 s on 2 vCPUs (AMD EPYC).", "searches for saddles and their ends with a learned potential, and not DFT (291 atoms): 35 s on one shared H100.", "r²SCAN single point in our DFT code, 2 runs (291 atoms): 75 to 76 s each on 16 vCPUs (AMD EPYC).", "r²SCAN relaxation of a reaction's end in our DFT code, 6 runs (291 atoms): 196 to 599 s each on 16 vCPUs (AMD EPYC).", "r²SCAN elastic band in our DFT code, 2 runs (291 atoms): 1,147 to 1,230 s each on 32 vCPUs (AMD EPYC).", "HSE06 relaxation in our DFT code (289 atoms): 642 s on 32 vCPUs (AMD EPYC).", "HSE06 single point with a search for lower states in our DFT code, 2 runs (289 to 291 atoms): 75 to 87 s each on one H200.", "HSE06 relaxation of a reaction's end in our DFT code (291 atoms): 28 s on one H100.", "HSE06 relaxation of a reaction's end in our DFT code (291 atoms): 26 s on one H200.", "HSE06 elastic band in our DFT code (291 atoms): 197 s on one H200.", "HSE06 single point with a search for lower states in our DFT code, 2 runs (291 atoms): 81 to 84 s each on one H100.", "HISS single point with a search for lower states in our DFT code, 3 runs (291 atoms): 95 to 106 s each on one H200.", "HISS single point with a search for lower states in our DFT code (289 atoms): 105 s on one H100.", "RPBE single point with a search for lower states in our DFT code, 4 runs (289 to 291 atoms): 91 to 180 s each on 32 vCPUs (AMD EPYC).", "r²SCAN+rVV10 single point with a search for lower states in our DFT code, 4 runs (289 to 291 atoms): 119 to 131 s each on 32 vCPUs (AMD EPYC).", "r²SCAN displacements of hydrogen in our DFT code, 3 runs (291 atoms): 493 to 571 s each on 16 vCPUs (AMD EPYC)."]}